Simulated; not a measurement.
{"formula": "C10H18O6", "space_group": "P2_1/c", "property": "effective masses", "method": {"name": "r²SCAN+rVV10 without spin–orbit coupling or phonons, as the bare bands' conductivity masses, averaged over each edge's carriers at 300 K", "program": "The DFT code and BoltzTraP2 26.3.1"}, "notes": ["A carrier's mass is the harmonic mean over directions.", "The distance to the next band is the least at one k-point, among the states within 0.1 eV of the edge.", "Coordinates of k are in the reciprocal axes of the conventional cell.", "The remaining notes are on the crystal's structure and ground state.", "In a crystal of molecules, the gap in r²SCAN+rVV10 was typically 35 to 45% narrower than by G₀W₀ in our tests."], "caution": "Some of these results are doubtful; see the notes after them.", "values": {"electron_mass_mₑ": 1.3, "electron_masses_by_direction_mₑ": {"at 13° from c": 0.99, "at 13° from the normal to the bc plane": 1.0, "along b": 3.3}, "electron_density_of_states_mass_mₑ": 2.8, "effective_density_of_conduction_states_at_300_K_per_cm3": 1.2e+20, "conduction_bottom_at": "near k = (0.4, 0.03, 0.45)", "distance_to_the_next_conduction_band_eV": 0.0, "hole_mass_mₑ": 8.8, "hole_masses_by_direction_mₑ": {"at 27° from a": 6.4, "along b": 8.0, "at 8° from [10−1]": 16}, "hole_density_of_states_mass_mₑ": 8.7, "effective_density_of_valence_states_at_300_K_per_cm3": 6.4e+20, "valence_top_at": "Γ", "distance_to_the_next_valence_band_eV": 0.0}, "structure": {"cell": {"a": 5.713, "b": 10.733, "c": 8.061, "beta": 89.46}, "sites": [["C", "4e", 0.0098, 0.0717, 0.0028], ["C", "4e", 0.0047, 0.6246, 0.6725], ["C", "4e", 0.2353, 0.1102, 0.0887], ["C", "4e", 0.2309, 0.5872, 0.7569], ["C", "4e", 0.2571, 0.0539, 0.2616], ["H", "4e", -0.0066, 0.7261, 0.6664], ["H", "4e", 0.1435, 0.0914, 0.7525], ["H", "4e", 0.1205, 0.0896, 0.3451], ["H", "4e", 0.1995, 0.7064, 0.4151], ["H", "4e", 0.2435, 0.212, 0.0965], ["H", "4e", 0.3605, 0.6092, 0.9836], ["H", "4e", 0.3852, 0.0806, 0.0133], ["H", "4e", 0.3811, 0.627, 0.6891], ["H", "4e", 0.4019, 0.5841, 0.2514], ["O", "4e", 0.1876, 0.6148, 0.4022], ["O", "4e", 0.2241, 0.6376, 0.921], ["O", "4e", 0.4751, 0.0882, 0.334]], "relaxed_in": "r²SCAN+rVV10", "starting_structure": "a measured one from the Crystallography Open Database"}, "ground_state": {"method": "r²SCAN+rVV10", "program": "dft", "energy_above_hull_meV_per_atom": 138, "magnetic_order": "none"}, "notes_on_the_results": {"notes": ["The remaining notes are on the crystal's structure and ground state.", "Its volume ends 6% smaller than in the measured structure from which it began. The calculation leaves out thermal and zero-point expansion."], "on_the_method": {"known_error": "We have no test on crystals of molecules or on bands as narrow as its holes', whose masses depend strongly on the functional, and whose real carriers often hop as small polarons."}}, "run_times": {"this_property": ["r²SCAN+rVV10 single point with band energies, 7 runs (68 atoms, 24 k-points): from 10 s (bands at 1 k-point) to 59 s (bands at 320 k-points) on 16 vCPUs (Intel Xeon), summing to 4.8 min.", "BoltzTraP2, band interpolation and Boltzmann transport (68 atoms, 11 bands, 770 irreducible k-points): 19 s on 4 vCPUs (Intel Xeon).", "Together these used 78 vCPU-minutes."]}}